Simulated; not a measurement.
{"formula": "In3AsTeSe2", "space_group": "Cm", "property": "Pockels effect", "method": {"name": "r²SCAN perturbation theory for χ⁽²⁾, the Raman tensors and the Born charges, and r²SCAN+rVV10 finite displacements for the vibrations at Γ, in a clamped cell at 0 K and at low optical frequency", "program": "Our DFT code, with our own scripts for combining those by Veithen, Gonze and Ghosez's formula", "known_error": "In our tests on three crystals whose gaps in r²SCAN are under 1.5 eV, CdSe's r was 0.9 times the measured one, GaAs's 1.4 times, and CuCl's had the wrong sign."}, "notes": ["r is in Voigt's notation, with x along a, y along b and z normal to both. Symmetry gives the entries that aren't listed, and all change sign in the inverted crystal.", "Each largest value is over all polarisations of the light and directions of the field. The field's sense, which isn't given, is the one that makes r positive, and its parts' signs follow that.", "A field E changes the refractive index n by −n³rE/2.", "The electrons' and the ions' parts are given for the six largest entries only.", "The values leave out spin–orbit coupling.", "The remaining notes are on the crystal's structure and ground state.", "Without spin–orbit coupling, a narrow gap in r²SCAN+rVV10 of a compound of Sb, Te, Hg or Tl can be too wide as well as too narrow."], "values": {"largest_r_pm_per_V": 8.8, "largest_n3r_pm_per_V": 218, "largest_n3r_over_the_permittivity_along_the_field_pm_per_V": 15.2, "of_the_largest_r": {"light_polarised": "at θ = 52° from z and φ = 71° from x", "field": "at θ = 64° from z and φ = 78° from x", "electrons_part_pm_per_V": 5.61, "ions_part_pm_per_V": 3.19, "clamped_permittivity_along_the_field": 15.5, "vibrations_that_give_most": [{"frequency_cm-1": 28, "part_pm_per_V": 2.86, "kinetic_energy": "62% on Se, 27% on In and 11% on As"}, {"frequency_cm-1": 46, "part_pm_per_V": 0.71, "kinetic_energy": "50% on In and 43% on Se"}]}, "of_the_largest_n3r_over_the_permittivity": {"light_polarised": "at θ = 59° from z and φ = 71° from x", "field": "at θ = 40° from z and φ = 64° from x", "refractive_index": 2.921, "r_pm_per_V": 8.0, "electrons_part_pm_per_V": 5.39, "ions_part_pm_per_V": 2.61, "clamped_permittivity_along_the_field": 13.1, "vibrations_that_give_most": [{"frequency_cm-1": 28, "part_pm_per_V": 1.8, "kinetic_energy": "62% on Se, 27% on In and 11% on As"}, {"frequency_cm-1": 43, "part_pm_per_V": 0.59, "kinetic_energy": "49% on In, 34% on Se and 11% on Te"}]}, "r_pm_per_V": {"r42": 7.43, "r23": 5.48, "r53": 3.53, "r31": 3.09, "r11": -2.55, "r62": 2.42, "r21": 1.63, "r33": -0.95, "r51": -0.55, "r13": -0.09}, "electrons_parts_pm_per_V": {"r42": 4.68, "r23": 4.45, "r53": 2.83, "r31": 2.86, "r11": -3.44, "r62": 1.04}, "ions_parts_pm_per_V": {"r42": 2.75, "r23": 1.03, "r53": 0.7, "r31": 0.23, "r11": 0.89, "r62": 1.38}, "refractive_indices_for_light_polarised": {"at θ = 26° from z and φ = 180° from x": 2.862, "at θ = 64° from z and φ = 0° from x": 2.89, "along b": 2.942}}, "structure": {"cell": {"a": 13.888, "b": 4.24, "c": 7.481, "beta": 99.71}, "sites": [["In", "2a", 0, 0, 0], ["In", "2a", 0.2327, 0, 0.7731], ["In", "2a", 0.4925, 0, 0.5147], ["As", "2a", 0.4253, 0, 0.8196], ["Te", "2a", 0.9032, 0, 0.3054], ["Se", "2a", 0.1843, 0, 0.0843], ["Se", "2a", 0.683, 0, 0.5559]], "relaxed_in": "r²SCAN+rVV10", "starting_structure": "a calculated one, made by putting other elements into a structure from the Materials Project or the Crystallography Open Database and relaxing it with the learned potential PET-OMat"}, "ground_state": {"method": "r²SCAN+rVV10", "program": "our DFT code", "energy_above_hull_meV_per_atom": 22, "magnetic_order": "none"}, "repeats": [{"of": "the Pockels tensor", "report": ["Pockels effect: not repeated. The semilocal gap is under 1.8 eV, which is too narrow for the k-points that we allow in ABINIT."]}], "notes_on_the_results": {"notes": ["The electrons' response keeps r²SCAN's own gap, which is about 0.8 eV on its k-mesh, though a mesh can miss the band edges. The cell is clamped, as above its acoustic resonances, so the part that a piezoelectric strain adds is left out.", "The product n³r is largest for about the same light and field as r."]}, "run_times": {"this_property": ["Our DFT code, r²SCAN DFPT Raman tensors and χ⁽²⁾ with their ground state (7 atoms, 108 k-points, 600-point k-mesh for the density and further k-points of its own for the field's response): 36 min on 16 vCPUs (Intel Xeon).", "Our DFT code, r²SCAN+rVV10 finite-difference Γ-point phonons with their ground state (7 atoms, 200 k-points): 5.1 min on 16 vCPUs (Intel Xeon).", "Our DFT code, r²SCAN DFPT permittivity and Born charges with their ground state (7 atoms, 200 k-points, further k-points of its own for the field's response): 4.3 min on 16 vCPUs (Intel Xeon).", "Together these used 12 vCPU-hours."]}}